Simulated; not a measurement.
{"formula": "La5Sn3C", "space_group": "P6_3/mcm", "property": "phonon spectrum", "method": {"name": "harmonic phonons by finite displacements in r²SCAN", "program": "Our DFT code for the forces and phonopy 4.13 for the interpolation, with our own scripts for the force constants and sums", "known_error": "In our tests of r²SCAN, 11 of 136 crystals with a measured structure had an imaginary mode, and in 7 crystals whose lowest mode was at 20i to 73i cm⁻¹, VASP's lay within 9 cm⁻¹ of it."}, "notes": ["The force constants are from frozen waves at 4 distinct wavevectors, on a superlattice that is at least 14 Å across.", "The electrons are smeared by 0.15 eV, which weakens any anomaly that comes from the Fermi surface.", "The zone's boundary is listed only where a wave doubles the cell.", "The k-points can move a metal's low modes far: in our tests a denser mesh raised one by half in one metal, and made a large imaginary one real in another.", "The spectrum is that of this magnetic state, and weak moments that the real metal lacks could hide an instability.", "The dispersion's lines are in the reciprocal axes of the conventional cell, and run from Γ up to the wave that doubles the primitive cell. A point with * is interpolated, which is least sure for the lowest branches, and can make a real mode imaginary. A mode with * that lies below the lowest calculated one may be the interpolation's own error.", "A negative frequency is an imaginary one.", "The values leave out spin–orbit coupling."], "caution": "Some of these results are doubtful; see the notes after them.", "values": {"has_imaginary_modes": true, "most_imaginary_frequency_cm-1": -44, "most_imaginary_at": "M", "highest_frequency_cm-1": 438, "optical_frequencies_at_gamma_cm-1": [-41, -41, 34, 34, 46, 63, 63, 68, 68, 68, 69, 69, 70, 70, 70, 75, 79, 81, 81, 81, 81, 85, 90, 90, 90, 91, 94, 94, 95, 95, 95, 107, 108, 108, 117, 117, 118, 118, 125, 126, 126, 130, 132, 139, 156, 241, 251, 251, 305, 305, 438], "frequencies_at_zone_boundary_cm-1": {"M": [-44, -38, -3, 9, 32, 39, 42, 45, 46, 55, 56, 63, 64, 65, 67, 68, 72, 73, 73, 74, 77, 79, 80, 86, 86, 87, 87, 90, 90, 92, 94, 94, 103, 104, 104, 111, 112, 113, 117, 118, 125, 127, 128, 130, 130, 130, 135, 155, 240, 248, 251, 257, 287, 433], "A": [-42, -42, -42, -42, 44, 44, 44, 44, 48, 48, 63, 63, 63, 63, 75, 75, 76, 76, 76, 76, 77, 77, 85, 85, 85, 85, 86, 86, 90, 90, 97, 97, 97, 97, 108, 108, 113, 113, 113, 113, 122, 122, 122, 122, 133, 133, 142, 142, 263, 263, 263, 263, 368, 368], "L": [-32, -32, -18, -18, 23, 23, 52, 52, 53, 53, 60, 60, 65, 65, 72, 72, 74, 74, 76, 76, 79, 79, 82, 82, 84, 84, 87, 87, 88, 88, 101, 101, 102, 102, 105, 105, 114, 114, 115, 115, 124, 124, 127, 127, 129, 129, 139, 139, 269, 269, 282, 282, 360, 360]}, "dispersion_cm-1": {"(ζ, 0, 0)": {"ζ = 0": [-41, -41, 0, 0, 0, 34, 34, 46, 63, 63, 68, 68, 68, 69, 69, 70, 70, 70, 75, 79, 81, 81, 81, 81, 85, 90, 90, 90, 91, 94, 94, 95, 95, 95, 107, 108, 108, 117, 117, 117, 117, 125, 126, 126, 130, 132, 139, 156, 241, 251, 251, 305, 305, 438], "ζ = 1/4*": [-42, -34, 12, 20, 20, 37, 38, 45, 56, 60, 62, 63, 64, 66, 68, 70, 70, 71, 73, 75, 75, 80, 83, 83, 83, 84, 88, 92, 93, 94, 94, 94, 102, 104, 106, 107, 109, 113, 115, 120, 123, 125, 127, 127, 130, 131, 137, 155, 240, 249, 251, 281, 296, 435], "ζ = 1/2": [-44, -38, -3, 9, 32, 39, 42, 45, 46, 55, 56, 63, 64, 65, 67, 68, 72, 73, 73, 74, 77, 79, 80, 86, 86, 87, 87, 90, 90, 92, 94, 94, 103, 104, 104, 111, 112, 113, 117, 118, 125, 127, 128, 130, 130, 130, 135, 155, 240, 248, 251, 257, 287, 433]}, "(ζ, ζ, 0)": {"ζ = 0": [-41, -41, 0, 0, 0, 34, 34, 46, 63, 63, 68, 68, 68, 69, 69, 70, 70, 70, 75, 79, 81, 81, 81, 81, 85, 90, 90, 90, 91, 94, 94, 95, 95, 95, 107, 108, 108, 117, 117, 117, 117, 125, 126, 126, 130, 132, 139, 156, 241, 251, 251, 305, 305, 438], "ζ = 1/3*": [-39, -28, -28, 21, 21, 33, 47, 48, 48, 48, 54, 54, 64, 67, 67, 68, 68, 74, 75, 80, 80, 80, 80, 86, 87, 87, 88, 88, 90, 90, 93, 96, 98, 98, 108, 108, 109, 118, 119, 119, 125, 126, 130, 130, 130, 132, 132, 154, 240, 249, 249, 268, 268, 432], "ζ = 1/2": [-44, -38, -3, 9, 32, 39, 42, 45, 46, 55, 56, 63, 64, 65, 67, 68, 72, 73, 73, 74, 77, 79, 80, 86, 86, 87, 87, 90, 90, 92, 94, 94, 103, 104, 104, 111, 112, 113, 117, 118, 125, 127, 128, 130, 130, 130, 135, 155, 240, 248, 251, 257, 287, 433]}, "(0, 0, ζ)": {"ζ = 0": [-41, -41, 0, 0, 0, 34, 34, 46, 63, 63, 68, 68, 68, 69, 69, 70, 70, 70, 75, 79, 81, 81, 81, 81, 85, 90, 90, 90, 91, 94, 94, 95, 95, 95, 107, 108, 108, 117, 117, 117, 117, 125, 126, 126, 130, 132, 139, 156, 241, 251, 251, 305, 305, 438], "ζ = 1/4*": [-42, -42, 15, 15, 19, 19, 36, 59, 59, 59, 60, 63, 63, 68, 68, 74, 74, 74, 74, 74, 77, 80, 82, 83, 84, 84, 90, 90, 90, 93, 93, 101, 101, 102, 102, 104, 104, 117, 117, 118, 118, 119, 125, 125, 130, 136, 137, 150, 251, 251, 288, 290, 290, 421], "ζ = 5/12*": [-44, -44, -36, -36, 36, 36, 45, 51, 51, 52, 62, 62, 64, 64, 71, 76, 76, 76, 76, 76, 78, 78, 83, 84, 84, 86, 86, 86, 88, 94, 95, 95, 99, 99, 105, 110, 110, 112, 115, 115, 120, 120, 124, 124, 132, 135, 140, 144, 257, 257, 272, 272, 343, 390], "ζ = 1/2": [-42, -42, -42, -42, 44, 44, 44, 44, 48, 48, 63, 63, 63, 63, 75, 75, 76, 76, 76, 76, 77, 77, 85, 85, 85, 85, 86, 86, 90, 90, 97, 97, 97, 97, 108, 108, 113, 113, 113, 113, 122, 122, 122, 122, 133, 133, 142, 142, 263, 263, 263, 263, 368, 368]}}, "density_of_states": {"bin_width_cm-1": 25, "percent_of_modes": [3, 6, 20, 25, 18, 11, 1, 0, 0, 1, 5, 3, 0, 0, 0, 0, 1, 1], "percent_imaginary": 5.3}, "mean_frequency_cm-1": null, "zero_point_energy_meV_per_atom": null, "vibrational_entropy_J_per_K_mol_atoms": null, "isochoric_heat_capacity_J_per_K_mol_atoms": null}, "structure": {"cell": {"a": 9.503, "c": 7.036}, "sites": [["La", "4d", "1/3", "2/3", 0], ["La", "6g", 0.2126, 0, 0.25], ["Sn", "6g", 0.5858, 0, 0.25], ["C", "2b", 0, 0, 0]], "relaxed_in": "r²SCAN", "starting_structure": "a calculated one from the Materials Project"}, "ground_state": {"method": "r²SCAN", "program": "our DFT code", "energy_above_hull_meV_per_atom": 47, "magnetic_order": "ferromagnetic"}, "notes_on_the_results": {"notes": ["Those differ slightly, which adds to the error of any difference between the runs, and can by itself fail a check.", "The imaginary modes weren't calculated again with more k-points, although too few can make one where the bands are steep.", "There are imaginary modes at 4 of the 4 wavevectors that were calculated. The lowest calculated mode is 44i cm⁻¹ at M. It has 53% of its kinetic energy on La and 46% on Sn. So in r²SCAN the crystal would distort at 0 K, but that functional can invent such a mode in a magnetic metal. In our test it gave a stable ferromagnet (hcp Co) a mode of about 250i cm⁻¹ in two codes, where PBEsol has a real one at 266 cm⁻¹.", "The sums over the modes don't count as values, since they need every mode to be real. With every imaginary mode, which is 5.3% of all, taken as a real one of the same size, the sums over the zone give a mean frequency of 107 cm⁻¹, a zero-point energy of 19.9 meV per atom, and at 298 K an entropy of 47.0 and a heat capacity of 24.2 J/(K·mol of atoms). The lowest gap in the spectrum runs from 156 to 240 cm⁻¹.", "The forces are those of its calculated ferromagnetic order at 0 K.", "The remaining notes are on the crystal's structure and ground state.", "DFT often gives a metal weak moments that the real one lacks, so this one's may not be real."]}, "run_times": {"this_property": ["Our DFT code, r²SCAN single point, 9 runs (18 atoms, 288 k-points, spin-polarised): 2.1 to 17 min each on 16 vCPUs (AMD EPYC), summing to 1.9 h.", "Our DFT code, r²SCAN single point, 21 runs (36 atoms, 144 k-points, spin-polarised): 94 min to 2.2 h each on 16 vCPUs (AMD EPYC), summing to 40 h.", "phonopy, phonon spectrum and thermal properties from given force constants (18 atoms): 3 s on 4 vCPUs (AMD EPYC).", "phonopy, phonon density of states from given force constants (18 atoms): 3 s on 4 vCPUs (AMD EPYC).", "phonopy, phonon dispersion from given force constants (18 atoms): 2 s on 4 vCPUs (AMD EPYC).", "Together these used 667 vCPU-hours."]}}